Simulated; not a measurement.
{"formula": "AlF3", "space_group": "R-3c", "property": "a dopant's or impurity's charge states, levels and formation energy", "of": {"defect": "Mn on Al's site"}, "series": ["Guests on Al's site in AlF3 (R-3c)", "Mn on Al's site in different crystals"], "results": {"r²SCAN": {"method": {"name": "r²SCAN supercell at one k-point, searched from several starting structures in PBEsol, corrected for its size, and set against HSE06's band edges", "program": "VASP 6.6.1 for the supercells and the alignment of the band edges, and our DFT code for the host's permittivities, gap in HSE06 and competing phases, with our own scripts for the search, the relaxations and the size correction", "known_error": "As it's run here, against 45 measured levels of 3d metals on a site (19 in Si or Ge), this method was 0.21 eV off on average, or 17% of the gap (101% at worst), and mostly too high, where guessing mid-gap is 24% off. Any that it didn't find in the gap (8) count as at its edge. That missed our pass mark, since it often mistook the change from one guest to another. As it's run here, 30 levels of 3d metals were 0.19 eV from measured ones on average, or 22% of their mean depth, and mostly too high. Any that it didn't find in the gap (1) count as at its edge. The tests of the method as it's run here weren't blind: the calculation, and our rules for which values count, were refined after results on those cases had been seen, though nothing was fitted to them. With earlier builds and no larger supercell, a blind test passed our mark on 28 levels of Ti to Cu, nearly all in tetrahedral semiconductors, whose depths were 0.18 eV from measured ones on average (21% of the mean depth), though both in gaps of over 3.5 eV were 0.8 eV too high. Formation energies were checked only for 8 interstitial 3d metals in Si, and were 0.43 eV (16%) from measured ones on average, and mostly too low.", "formation_energies": "They are VASP's, and aren't shifted to our DFT code's, since no repeat in that code gave one. Only one of the host's elements is set by our DFT code's formation energy of the host. VASP's PAW files here are lighter, and on 247 binary compounds such files' formation energies differed from our DFT code's by 2% on average, but by up to 0.6 eV an ion in oxides."}, "values": {"stable_charges": null, "transition_levels": null, "formation_energy_with_fermi_level_at_valence_band_top_eV": null, "formation_energy_with_fermi_level_in_mid_gap_eV": null}}, "HSE06": {"method": {"name": "HSE06 supercell at one k-point, with the atoms relaxed from where r²SCAN left them after a search in PBEsol, and also from where the other hybrid did, and corrected for its size", "program": "Our DFT code, after the semilocal runs in VASP 6.6.1, with our own scripts for the search, the relaxations and the size correction", "known_error": "As it's run here, against 45 measured levels of 3d metals on a site (19 in Si or Ge), this method was 0.18 eV off on average, or 16% of the gap (101% at worst), where guessing mid-gap is 24% off. Any that it didn't find in the gap (7) count as at its edge. That missed our pass mark, since it often mistook the change from one guest to another. As it's run here, 30 levels of 3d metals were 0.18 eV from measured ones on average, or 21% of their mean depth. Any that it didn't find in the gap (5) count as at its edge. The tests of the method as it's run here weren't blind: the calculation, and our rules for which values count, were refined after results on those cases had been seen, though nothing was fitted to them."}, "values": {"stable_charges": null, "transition_levels": null}}, "DD-RSH-CAM": {"method": {"name": "DD-RSH-CAM supercell at one k-point, with the atoms relaxed from where r²SCAN left them after a search in PBEsol, and corrected for its size", "program": "Our DFT code, after the semilocal runs in VASP 6.6.1, with our own scripts for the search, the relaxations and the size correction", "known_error": "As it's run here, against 42 measured levels of 3d metals on a site (19 in Si or Ge), this method was 0.23 eV off on average, or 19% of the gap (89% at worst), where guessing mid-gap is 24% off. Any that it didn't find in the gap (7) count as at its edge. That missed our pass mark, since it often mistook the change from one guest to another. It gave no value for 3 more. As it's run here, 27 levels of 3d metals were 0.44 eV from measured ones on average, or 51% of their mean depth. We count that as a miss. Any that it didn't find in the gap (7) count as at its edge. It gave no value for 3 more, which may be the harder ones. The tests of the method as it's run here weren't blind: the calculation, and our rules for which values count, were refined after results on those cases had been seen, though nothing was fitted to them."}, "values": {"stable_charges": null, "transition_levels": null}}}, "agreement": "No functional gave this defect settled charges or levels, so there are none to compare. At a charge of +4 their spins differ, with a net moment of 0 μB in r²SCAN, 4 μB in HSE06 and 6 μB in DD-RSH-CAM. At a charge of +2 their spins differ, with a net moment of 0 μB in r²SCAN, 4 μB in HSE06 and 4 μB in DD-RSH-CAM.", "explaining_quantities": {"about": "These are for the first supercell, and the charges that came out stable, except those whose energy is only an estimate. Each functional relaxes from the last one's structure, and stops once it's predicted to gain under 8 meV more (16 in r²SCAN, after its first step), so distances may be a few hundredths of an Å off its own minimum, or still the last one's. One k-point can split bonds that should be equal, by as much as 6% for a soft centre in a narrow gap, and so a splitting of that size doesn't show a real distortion. A guest's move off its site may be false too. Orbitals are Kohn–Sham ones at the supercell's one k-point, which misses the band edges, and count from that functional's own valence-band top with no correction for the cell's charge, so they aren't transition levels. The nearest atoms needn't all be bonded.", "host_band_edges_on_r²SCAN's_structure_with_the_mean_potentials_aligned": {"r²SCAN": {"valence_band_top_eV": 0.0, "conduction_band_bottom_eV": 9.08}, "HSE06": {"valence_band_top_eV": -1.18, "conduction_band_bottom_eV": 9.34}}, "r²SCAN": {"moments_and_shares": "within VASP's atomic spheres", "nearest_atoms_of_the_replaced_atom_Å": {"F": [1.8, 1.8, 1.8, 1.8, 1.8, 1.8]}, "by_charge": {"+1": {"is_settled": false, "no_atom_moved_in_this_functional": true, "nearest_atoms_Å": {"F": [1.81, 1.81, 1.81, 1.81, 1.81, 1.81]}, "guest_off_its_site_Å": 0.0, "largest_move_of_a_host_atom_Å": 0.09, "the_cell's_moment_μB": 3, "moment_on_the_guest_μB": 2.75, "highest_filled_orbital": {"eV": -0.02, "percent_on_the_guest": 0}, "lowest_empty_orbital": {"eV": 2.93, "percent_on_the_guest": 69}}, "0": {"is_settled": false, "nearest_atoms_Å": {"F": [1.87, 1.87, 1.88, 1.88, 2.0, 2.0]}, "guest_off_its_site_Å": 0.0, "largest_move_of_a_host_atom_Å": 0.23, "the_cell's_moment_μB": 4, "moment_on_the_guest_μB": 3.71, "highest_filled_orbital": {"eV": 2.89, "percent_on_the_guest": 70}, "lowest_empty_orbital": {"eV": 3.72, "percent_on_the_guest": 74}}, "-1": {"is_settled": false, "nearest_atoms_Å": {"F": [2.04, 2.04, 2.04, 2.04, 2.04, 2.04]}, "guest_off_its_site_Å": 0.0, "largest_move_of_a_host_atom_Å": 0.29, "the_cell's_moment_μB": 5, "moment_on_the_guest_μB": 4.62, "highest_filled_orbital": {"eV": 5.3, "percent_on_the_guest": 85}, "lowest_empty_orbital": {"eV": 9.69, "percent_on_the_guest": 96}}}}, "HSE06": {"moments_and_shares": "Hirshfeld's and Voronoi's, in our DFT code", "nearest_atoms_of_the_replaced_atom_Å": {"F": [1.8, 1.8, 1.8, 1.8, 1.8, 1.8]}, "by_charge": {"+1": {"is_settled": false, "nearest_atoms_Å": {"F": [1.79, 1.79, 1.79, 1.79, 1.79, 1.79]}, "guest_off_its_site_Å": 0.0, "largest_move_of_a_host_atom_Å": 0.08, "the_cell's_moment_μB": 3, "moment_on_the_guest_μB": 2.72, "highest_filled_orbital": {"eV": -0.01, "percent_on_the_guest": 0}, "lowest_empty_orbital": {"eV": 4.86, "percent_on_the_guest": 64}}, "0": {"is_settled": false, "nearest_atoms_Å": {"F": [1.84, 1.84, 1.85, 1.85, 1.98, 1.98]}, "guest_off_its_site_Å": 0.0, "largest_move_of_a_host_atom_Å": 0.21, "the_cell's_moment_μB": 4, "moment_on_the_guest_μB": 3.63, "highest_filled_orbital": {"eV": 2.38, "percent_on_the_guest": 58}, "lowest_empty_orbital": {"eV": 6.11, "percent_on_the_guest": 72}}, "-1": {"is_settled": false, "nearest_atoms_Å": {"F": [2.03, 2.03, 2.03, 2.03, 2.03, 2.03]}, "guest_off_its_site_Å": 0.0, "largest_move_of_a_host_atom_Å": 0.28, "the_cell's_moment_μB": 5, "moment_on_the_guest_μB": 4.59, "highest_filled_orbital": {"eV": 4.96, "percent_on_the_guest": 77}, "lowest_empty_orbital": {"eV": 11.31, "percent_on_the_guest": 1}}}}, "DD-RSH-CAM": {"moments_and_shares": "Hirshfeld's and Voronoi's, in our DFT code", "nearest_atoms_of_the_replaced_atom_Å": {"F": [1.77, 1.77, 1.77, 1.77, 1.77, 1.77]}, "by_charge": {"+4": {"is_settled": false, "nearest_atoms_Å": {"F": [1.69, 1.74, 1.74, 1.74, 1.75, 2.06]}, "guest_off_its_site_Å": 0.2, "largest_move_of_a_host_atom_Å": 0.52, "the_cell's_moment_μB": 6, "moment_on_the_guest_μB": 2.81, "highest_filled_orbital": {"eV": 0.17, "percent_on_the_guest": 0}, "lowest_empty_orbital": {"eV": 7.8, "percent_on_the_guest": 2}}, "+2": {"is_settled": false, "nearest_atoms_Å": {"F": [1.76, 1.76, 1.76, 1.76, 1.77, 1.77]}, "guest_off_its_site_Å": 0.01, "largest_move_of_a_host_atom_Å": 0.33, "the_cell's_moment_μB": 4, "moment_on_the_guest_μB": 2.82, "highest_filled_orbital": {"eV": 0.12, "percent_on_the_guest": 0}, "lowest_empty_orbital": {"eV": 8.11, "percent_on_the_guest": 0}}, "+1": {"is_settled": false, "nearest_atoms_Å": {"F": [1.76, 1.76, 1.76, 1.76, 1.76, 1.76]}, "guest_off_its_site_Å": 0.0, "largest_move_of_a_host_atom_Å": 0.08, "the_cell's_moment_μB": 3, "moment_on_the_guest_μB": 2.82, "highest_filled_orbital": {"eV": -0.05, "percent_on_the_guest": 0}, "lowest_empty_orbital": {"eV": 9.96, "percent_on_the_guest": 68}}, "0": {"is_settled": false, "nearest_atoms_Å": {"F": [1.83, 1.83, 1.84, 1.84, 1.95, 1.95]}, "guest_off_its_site_Å": 0.0, "largest_move_of_a_host_atom_Å": 0.21, "the_cell's_moment_μB": 4, "moment_on_the_guest_μB": 3.69, "highest_filled_orbital": {"eV": 1.29, "percent_on_the_guest": 41}, "lowest_empty_orbital": {"eV": 12.37, "percent_on_the_guest": 77}}, "-1": {"is_settled": false, "nearest_atoms_Å": {"F": [2.01, 2.01, 2.01, 2.01, 2.01, 2.01]}, "guest_off_its_site_Å": 0.0, "largest_move_of_a_host_atom_Å": 0.32, "the_cell's_moment_μB": 5, "moment_on_the_guest_μB": 4.65, "highest_filled_orbital": {"eV": 4.32, "percent_on_the_guest": 72}, "lowest_empty_orbital": {"eV": 16.32, "percent_on_the_guest": 1}}}}}, "structure": {"host": {"relaxed_in": "r²SCAN", "relaxed_by": "our DFT code", "cell": {"a": 4.884, "c": 12.484}, "sites": [["Al", "6b", 0, 0, 0], ["F", "18e", 0.4135, 0, 0.25]], "starting_structure": "a measured one from the Crystallography Open Database"}, "defect_in_r²SCAN": {"supercell_vectors_Å": [[-4.884, -8.459, 0.0], [-9.768, 0.0, 0.0], [-4.884, -2.82, -8.323]], "the_16_nearest_atoms_from_the_guest_by_charge_Å": {"+1, not settled": [["F", -1.45, -0.26, 1.04], ["F", 1.46, 0.26, -1.04], ["F", -0.5, -1.39, -1.04], ["F", 0.51, 1.39, 1.04], ["F", -0.95, 1.13, -1.04], ["F", 0.95, -1.13, 1.04], ["Al", -2.47, -1.45, 2.11], ["Al", -2.49, 1.42, -2.11], ["Al", -0.01, 2.86, 2.11], ["Al", 0.02, -2.86, -2.11], ["Al", 2.47, 1.45, -2.11], ["Al", 2.49, -1.42, 2.11], ["F", -1.4, 3.13, 1.01], ["F", -2.01, -2.78, 1.01], ["F", -3.41, 0.35, -1.01], ["F", 1.4, -3.13, -1.01]], "0, not settled": [["F", 1.51, 0.27, -1.07], ["F", -1.51, -0.27, 1.07], ["F", -0.53, -1.44, -1.09], ["F", 0.53, 1.44, 1.09], ["F", -1.03, 1.28, -1.14], ["F", 1.03, -1.28, 1.14], ["Al", 2.45, 1.42, -2.1], ["Al", -2.46, -1.43, 2.1], ["Al", 0.0, -2.84, -2.09], ["Al", 0.0, 2.84, 2.1], ["Al", -2.47, 1.45, -2.11], ["Al", 2.47, -1.45, 2.11], ["F", 1.42, -3.12, -1.01], ["F", -1.42, 3.12, 1.01], ["F", 2.01, 2.8, -1.02], ["F", -2.02, -2.8, 1.02]], "-1, not settled": [["F", 1.67, 0.22, -1.15], ["F", -1.67, -0.21, 1.15], ["F", -0.65, -1.55, -1.16], ["F", 0.65, 1.55, 1.16], ["F", -1.02, 1.34, -1.16], ["F", 1.02, -1.34, 1.16], ["Al", -2.48, -1.4, 2.1], ["Al", 2.48, 1.4, -2.1], ["Al", -0.02, -2.85, -2.1], ["Al", -2.45, 1.44, -2.1], ["Al", 2.45, -1.44, 2.1], ["Al", 0.02, 2.85, 2.1], ["F", 2.01, 2.8, -1.02], ["F", -2.01, -2.79, 1.02], ["F", 1.41, -3.14, -1.02], ["F", -1.41, 3.14, 1.02]]}}}, "notes": {"on all the methods": ["Charges from +4 to −2 were calculated, in a supercell of 64 atoms whose images lie 9.8 Å apart. There, at one mean-value k-point, away from Γ, VASP relaxed 41 defect structures with PBEsol, and then, with r²SCAN, the best at each charge that the defect held. A relaxation stops, often at its first step in the second functional, once it is predicted to gain under 4 meV more in the first or 8 meV in the second (16 after its first step), and that gain is counted. One that runs out of steps may have up to 50 meV left. The size correction (after Kumagai and Oba) uses a static permittivity of 4.7 to 5.0 by axis.", "Only the nearest neighbours are listed, so longer bonds may be left out.", "Every value leaves out spin–orbit coupling, which in r²SCAN hardly changes the host's gap.", "The host was relaxed with its symmetry kept. On a coarser k-mesh that both codes took, VASP's gap with the supercell's PAW files differs from our DFT code's in HSE06 by −0.041 eV (−0.4%), and in DD-RSH-CAM by −0.172 eV (−1.1%). The conduction-band bottom is set by our DFT code's gap, so depths below it from VASP's cells would change by as much against VASP's own.", "DD-RSH-CAM's share of exact exchange comes from the electronic permittivity in r²SCAN, and wasn't made self-consistent. Fitted to the screening in the random-phase approximation on r²SCAN's bands, its inverse range is 1.55 Å⁻¹.", "The search can miss a lower structure. In the quickest 59 settled defects of a random sample, twelve further random starting structures at each charge that they held lowered the least energy at some Fermi level by over 0.1 eV in 8, in r²SCAN's first supercell, and by up to 1.3 eV (26% of that gap). This record's search had no such random structures.", "To scale any error here, 0.1 eV is 0.95% of this crystal's gap in HSE06. The tests and other runs of ours that the methods' notes cite mostly used earlier builds of the programs."], "on r²SCAN": ["The band edges are HSE06's, by our DFT code, 10.5 eV apart, with the top placed by VASP. Aligned by the mean electrostatic potential, HSE06's valence-band top lies 1.18 eV below r²SCAN's, and its conduction-band bottom 0.26 eV above r²SCAN's, whose gap is 9.08 eV with the supercell's settings. Unless it is said below, a deep level stays put while those edges move, so its depth changes by that edge's shift.", "The defect's levels aren't settled, since at a charge of +4 a run didn't finish or didn't settle.", "The study goes on without counting those runs of the defect, so none of the numbers below is settled. As the Fermi level rises through the gap, the defect's charge goes from +1 to 0, then −1. (+1/0) lies 3.58 eV above the valence-band top and 6.94 eV below the conduction-band bottom. (0/−1) lies 5.97 eV above the valence-band top and 4.54 eV below the conduction-band bottom.", "At a charge of +1, with three unpaired electrons and 93% of the atoms' spin on one Mn, it has 6 F at 1.81 Å, where Al had 6 F at 1.80 Å. At a charge of 0, with four unpaired electrons and 95% of the atoms' spin on one Mn, it has 6 F at 1.87 to 2.00 Å, where Al had 6 F at 1.80 Å. At a charge of −1, with five unpaired electrons and 96% of the atoms' spin on one Mn, it has 6 F at 2.04 Å, where Al had 6 F at 1.80 Å.", "Formation energy, not settled: 0.76 eV with the Fermi level in mid-gap (−2.82 eV at the valence-band top and −3.78 eV at the conduction-band bottom), under the conditions of growth that favour the defect most, with chemical potentials, counted from the elements at 0 K, of −3.42 eV for Mn and −7.37 eV for Al, in equilibrium with solid MnF₃ from the Materials Project. Where the energy is below zero, the defect would form until it had moved the Fermi level.", "At a charge of −1 the defect can capture a hole from the valence-band top, which frees 5.97 eV. Its luminescence isn't settled, since its levels aren't, so these numbers are only for information. The atoms then move, by 2.1 amu^½ Å in mass-weighted distance, and give 1.96 eV to phonons, so the emission peaks at 4.01 eV. Of that relaxation, 0.67 eV is the correction for the cell's size, mostly for the ions' polarisation beyond it. The motion and its forces are only those within the cell. By the forces that set off that motion, the phonons' mean energy is 70 meV, and so the Huang–Rhys factor is 28. That makes the band 0.87 eV wide at half its height in the cold, and 0.93 eV at 300 K. The two states' parabolas cross 2.1 eV up, which is the classical barrier to capture without light. Any error in HSE06's gap passes into these energies.", "At a charge of +4 and −2 at least one starting structure didn't settle, or moved atoms too far out for this cell, and is left out. Where Mn has a partly filled d or f shell, its levels are less sure, since r²SCAN misplaces such a shell.", "The chemical potentials rest on energies at 0 K in r²SCAN, by our DFT code, of the elements, the host and any competing phases, each relaxed within its symmetry and searched for lower magnetic states in small cells. Those phases were picked from lists of known and predicted crystals by earlier calculations and learned potentials' estimates, so one may have been missed. Unmeasured cells that seem to be only the host with a little of the guest weren't counted.", "The formation energy depends only on the difference between the two chemical potentials, and other pairs may give the same."], "on HSE06": ["The defect's levels aren't settled, since at a charge of +4 a run didn't finish or didn't settle. The study goes on without counting those runs of the defect, so none of the numbers below is settled.", "Our DFT code then relaxed the perfect cell and eleven of the defect's structures in HSE06, on the same lattice. The perfect cell's atoms moved by up to 0.01 Å, which gained 0.02 eV, and the defect's structures were given the same moves beforehand. The valence-band top and the gap of 10.54 eV are HSE06's by our DFT code for the crystal's own cell, whose atoms were relaxed likewise, but on a k-mesh and with its symmetry kept. That widened the gap by 0.03 eV.", "At each structure's end our DFT code searched for a lower electronic state, with the net spin free. The atoms were held in that search, so it can miss a state that is lower only once they have moved. For the states that count it found none more than 0.03 eV lower.", "At a charge of +4 the defect was also relaxed from the structure and spin that it has in DD-RSH-CAM, which gave no clearly lower state that it holds tightly. At a charge of +2 the defect was also relaxed from the structure and spin that it has in DD-RSH-CAM, which gave the state that counts, whose gain on relaxing is from there.", "As the Fermi level rises through the gap, the defect's charge goes from +1 to 0, then −1. (+1/0) lies 2.98 eV above the valence-band top and 7.56 eV below the conduction-band bottom. (0/−1) lies 5.69 eV above the valence-band top and 4.86 eV below the conduction-band bottom.", "Counting from the valence-band top, the study from r²SCAN's energies, in HSE06's gap of 10.52 eV on r²SCAN's structure, has (+1/0) at 3.58 eV; (0/−1) at 5.97 eV.", "At a charge of +1, with three unpaired electrons and 90% of the atoms' spin on one Mn, it has 6 F at 1.79 Å, where Al had 6 F at 1.80 Å. At a charge of 0, with four unpaired electrons and 91% of the atoms' spin on one Mn, it has 6 F at 1.84 to 1.98 Å, where Al had 6 F at 1.80 Å. At a charge of −1, with five unpaired electrons and 92% of the atoms' spin on one Mn, it has 6 F at 2.03 Å, where Al had 6 F at 1.80 Å.", "In HSE06 some of the charge is in a band at a charge of −2, so that state is left out.", "The defect's own relaxation in HSE06 gained 0.65 eV at +4, 0.16 eV at +2, 0.01 eV at +1, 0.01 eV at 0 and 0.01 eV at −1.", "At a charge of −1 the defect can capture a hole from the valence-band top, which frees 5.69 eV. Its luminescence isn't settled, since its levels aren't, so these numbers are only for information. The atoms then move, by 2.3 amu^½ Å in mass-weighted distance, and give 1.98 eV to phonons, so the emission peaks at 3.71 eV. Of that relaxation, 0.68 eV is the correction for the cell's size, mostly for the ions' polarisation beyond it. The motion and its forces are only those within the cell. By the forces that set off that motion, the phonons' mean energy is 70 meV, and so the Huang–Rhys factor is 28. That makes the band 0.87 eV wide at half its height in the cold, and 0.94 eV at 300 K. The two states' parabolas cross 1.7 eV up, which is the classical barrier to capture without light. Any error in HSE06's gap passes into these energies.", "At a charge of +4 and −2 at least one starting structure didn't settle, or moved atoms too far out for this cell, and is left out. Where Mn has a partly filled d or f shell, its levels are less sure, since its starting structures and spins come from semilocal functionals, and a hybrid too can misplace such a shell."], "on DD-RSH-CAM": ["The defect's levels aren't settled, since at a charge of +4 a run didn't finish or didn't settle. The study goes on without counting those runs of the defect, so none of the numbers below is settled.", "Our DFT code then relaxed the perfect cell and nine of the defect's structures in DD-RSH-CAM, on the same lattice. The perfect cell's atoms moved by up to 0.14 Å, which gained 0.98 eV, and the defect's structures were given the same moves beforehand. The valence-band top and the gap of 15.53 eV are DD-RSH-CAM's by our DFT code for the crystal's own cell, whose atoms were relaxed likewise, but on a k-mesh and with its symmetry kept. That widened the gap by 0.12 eV. DD-RSH-CAM's share of exact exchange falls from 100% at short range to 51% at long range, which is the inverse of the crystal's electronic permittivity, and is half way between at 0.3 Å.", "At each structure's end our DFT code searched for a lower electronic state, with the net spin free. The atoms were held in that search, so it can miss a state that is lower only once they have moved. At a charge of +4 the state that counts is that search's, with six unpaired electrons, and lies 9.86 eV below the state with no net spin from which the search began, which is part of its gain on relaxing. At a charge of −2 it found a state 2.48 eV lower, with a net moment of 6.0 μB, which isn't counted, since a carrier is in a band or a wide orbital there, which gains too much by exchange with itself in so small a cell.", "As the Fermi level rises through the gap, the defect's charge goes from +4 to +2, then +1, then 0, then −1. (+4/+2) isn't settled: at a charge of +3, a further electron may well be held like the one before it, but this method can't show by how much. Whatever that state's energy, the charges +4 and +2 cross 1.54 eV above the valence-band top and 13.99 eV below the conduction-band bottom. The charge of +2 may not be stable at all, since the state at a charge of +3 may lie lower. (+2/+1) lies 2.61 eV above the valence-band top and 12.91 eV below the conduction-band bottom. (+1/0) lies 4.67 eV above the valence-band top and 10.86 eV below the conduction-band bottom. (0/−1) lies 8.54 eV above the valence-band top and 6.99 eV below the conduction-band bottom.", "Counting from the valence-band top, the study from r²SCAN's energies, in HSE06's gap of 10.5 eV, has (+1/0) at 3.58 eV; (0/−1) at 5.97 eV. That puts (+1/0) 6.94 eV and (0/−1) 4.54 eV below HSE06's conduction-band bottom.", "At a charge of +4, with six unpaired electrons and 47% of the atoms' spin on one Mn, it has 5 F at 1.69 to 1.75 Å, where Al had 6 F at 1.77 Å (of which 1 F is now 2.06 Å away). At a charge of +2, with four unpaired electrons and 71% of the atoms' spin on one Mn, it has 6 F at 1.76 Å, where Al had 6 F at 1.77 Å. At a charge of +1, with three unpaired electrons and 94% of the atoms' spin on one Mn, it has 6 F at 1.76 Å, where Al had 6 F at 1.77 Å. At a charge of 0, with four unpaired electrons and 92% of the atoms' spin on one Mn, it has 6 F at 1.83 to 1.95 Å, where Al had 6 F at 1.77 Å. At a charge of −1, with five unpaired electrons and 93% of the atoms' spin on one Mn, it has 6 F at 2.01 Å, where Al had 6 F at 1.77 Å.", "The defect's own relaxation in DD-RSH-CAM gained 10.03 eV at +4, 2.02 eV at +2, 0.02 eV at +1, 0.02 eV at 0, 0.07 eV at −1 and 0.42 eV at −2.", "At a charge of −1 the defect can capture a hole from the valence-band top, which frees 8.54 eV. Its luminescence isn't settled, since its levels aren't, so these numbers are only for information. The atoms then move, by 2.7 amu^½ Å in mass-weighted distance, and give 2.26 eV to phonons, so the emission peaks at 6.28 eV. Of that relaxation, 0.72 eV is the correction for the cell's size, mostly for the ions' polarisation beyond it. The motion and its forces are only those within the cell. By the forces that set off that motion, the phonons' mean energy is 76 meV, and so the Huang–Rhys factor is 30. That makes the band 0.98 eV wide at half its height in the cold, and 1.03 eV at 300 K. The two states' parabolas cross 4.4 eV up, which is the classical barrier to capture without light. Any error in DD-RSH-CAM's gap passes into these energies.", "At a charge of +4 and −2 at least one starting structure didn't settle, or moved atoms too far out for this cell, and is left out. Where Mn has a partly filled d or f shell, its levels are less sure, since its starting structures and spins come from semilocal functionals, and a hybrid too can misplace such a shell."]}, "run_times": ["HSE06 single point, with a search for lower states, in our DFT code, 2 runs (64 atoms): 109 to 819 s each on 8 vCPUs (AMD EPYC, Intel Xeon).", "HSE06 relaxation, with a search for lower states, in our DFT code, 14 runs (64 atoms): 71 to 4,752 s each on 8 vCPUs (AMD EPYC, Intel Xeon).", "HSE06 band edges of the host in our DFT code (8 atoms): 6 s on 16 vCPUs (AMD EPYC).", "HSE06 relaxation of the host's own cell in our DFT code (8 atoms): 19 s on 8 vCPUs (AMD EPYC).", "HSE06 band edges of the host in our DFT code (8 atoms): 10 s on 8 vCPUs (AMD EPYC).", "DD-RSH-CAM single point, with a search for lower states, in our DFT code, 2 runs (64 atoms): 190 to 788 s each on 8 vCPUs (AMD EPYC, Intel Xeon).", "DD-RSH-CAM relaxation, with a search for lower states, in our DFT code, 12 runs (64 atoms): 182 to 6,974 s each on 8 vCPUs (AMD EPYC, Intel Xeon).", "DD-RSH-CAM band edges of the host in our DFT code (8 atoms): 11 s on 16 vCPUs (AMD EPYC).", "DD-RSH-CAM relaxation of the host's own cell in our DFT code (8 atoms): 32 s on 8 vCPUs (AMD EPYC).", "DD-RSH-CAM band edges of the host in our DFT code (8 atoms): 18 s on 8 vCPUs (AMD EPYC)."]}